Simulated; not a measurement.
{"formula": "ScCuAgGa", "space_group": "F-43m", "property": "Bader charges", "method": {"name": "r²SCAN, with Bader's analysis of the density", "program": "our DFT code", "known_error": "In our tests on over 100 crystals, our DFT code's and VASP's mean charges of an element differed by 0.01 e in the median, and by about 0.3 e at most, in perchlorates, where our DFT code's match a calculation with all the electrons."}, "notes": ["A Bader charge is not an oxidation state: in a salt it's usually smaller, and in an alloy it also counts how the atoms share the space.", "Our own script averages the atoms' charges, and gives any maximum of the density on a bond between two like atoms of a non-metal or metalloid to those atoms.", "Electrons between the atoms, as in an electride, count as an atom's unless the density has a maximum there."], "values": {"mean_charges_e": {"Sc": 1.53, "Cu": -0.56, "Ag": -0.77, "Ga": -0.2}, "mean_basin_volumes_Å3": {"Sc": 10.8, "Cu": 16.4, "Ag": 19.9, "Ga": 17.1}}, "structure": {"cell": {"a": 6.357}, "sites": [["Sc", "4a", 0, 0, 0], ["Cu", "4c", 0.25, 0.25, 0.25], ["Ag", "4d", 0.75, 0.75, 0.75], ["Ga", "4b", 0.5, 0.5, 0.5]], "relaxed_in": "r²SCAN", "starting_structure": "a calculated one from the Open Quantum Materials Database"}, "ground_state": {"method": "r²SCAN", "program": "our DFT code", "energy_above_hull_meV_per_atom": 116, "magnetic_order": "none"}, "run_times": {"this_property": ["Our DFT code, r²SCAN single point with Bader charges (4 atoms, 15×15×15 k-mesh): 15 s on 4 vCPUs (AMD EPYC)."]}}